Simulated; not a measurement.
{"formula": "Sc4GaSnC2", "space_group": "P-6m2", "property": "Bader charges", "method": {"name": "r²SCAN, with Bader's analysis of the density", "program": "our DFT code", "known_error": "In our tests on over 100 crystals, our DFT code's and VASP's mean charges of an element differed by 0.01 e in the median, and by about 0.3 e at most, in perchlorates, where our DFT code's match a calculation with all the electrons."}, "notes": ["A Bader charge is not an oxidation state: in a salt it's usually smaller, and in an alloy it also counts how the atoms share the space.", "Our own script averages the atoms' charges, and gives any maximum of the density on a bond between two like atoms of a non-metal or metalloid to those atoms.", "Electrons between the atoms, as in an electride, count as an atom's unless the density has a maximum there.", "The values leave out spin–orbit coupling."], "values": {"mean_charges_e": {"Sc": 1.65, "Ga": -1.19, "Sn": -0.99, "C": -2.22}, "mean_basin_volumes_Å3": {"Sc": 10.9, "Ga": 29.8, "Sn": 32.8, "C": 17.8}}, "structure": {"cell": {"a": 3.339, "c": 14.681}, "sites": [["Sc", "2g", 0, 0, 0.326], ["Sc", "2h", "1/3", "2/3", 0.159], ["Ga", "1a", 0, 0, 0], ["Sn", "1d", "1/3", "2/3", 0.5], ["C", "2i", "2/3", "1/3", 0.246]], "relaxed_in": "r²SCAN", "starting_structure": "a calculated one from the Open Quantum Materials Database"}, "ground_state": {"method": "r²SCAN", "program": "our DFT code", "energy_above_hull_meV_per_atom": 48, "magnetic_order": "none"}, "run_times": {"this_property": ["Our DFT code, r²SCAN single point with Bader charges (8 atoms, 900 k-points): 31 s on 4 vCPUs (AMD EPYC)."]}}